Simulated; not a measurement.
{"material": "amorphous SiO₂/largely crystalline HfO₂ with an oxide layer of 75% Al and 25% Nb", "family": "dipole layers between amorphous silica and largely crystalline hafnia", "design": {"dopant": "Nb", "codopant": "Al", "share": 75}, "added_cations_1e14_per_cm2": {"Al": 5.44, "Nb": 1.81}, "method": "Learned potentials made this structure. NEP89 quenched the two films, and PET-MAD relaxed them, and then, with every mass set to 25 u, melted the middle of the stack at 5000 K, held it at 3200 K for 4.5 ps, cooled it to 1400 K in 9 ps and then to 100 K, and relaxed it. r²SCAN at 500 eV (PAW, Γ point, dipole correction) then relaxed it for up to 12 steps, towards 0.12 eV/Å. Atoms tagged 0 stayed where the potentials put them, and those tagged 2 moved as one body. The undoped stacks' and crystalline oxides' values were calculated beforehand in the DFT code, with the same PAW files. A threshold shift is the vacuum step of a blank, which is the same stack with a layer of HfO₂, less this stack's.", "check_against_measurements": "This method missed its check: for six elements, differences between mean shifts were 0.32 V off, where 0.25 was allowed and predicting no change gives 0.44. That supports a large change's direction, and not its size. The other quantities are unchecked. Measured with Al alone, in other stacks: +40 mV for each 10¹⁴/cm² (Suarez-Segovia et al., IEEE Electron Device Letters), and +0.12 V for 0.56 nm of its oxide (Zheng et al., IEEE Transactions on Electron Devices, 2022). No measured shift was compared for Nb.", "limits": "There is no silicon channel, gate metal or fixed charge, and the layer was put at the interface by hand. The potentials have no explicit long-range electrostatics. PET-MAD's energies favour large dipoles more than r²SCAN's do, so it probably exaggerates differences between layers. The slab's free faces can set its gap. The melt's height is fixed by an assumed volume for each oxide, which the added thickness mostly repeats.", "note": "This is one small glass. Its step scatters from glass to glass by 0.6 to 1.2 V, depending on the layer, so only the mean of many is a prediction. A state's shares are as the DFT code divides it among the atoms, and another division would give other shares.", "zero_of_the_shifts": "The blank only adds HfO₂ to HfO₂, which should shift nothing, yet its vacuum step lies 0.26 ± 0.05 V from that of the stack with no layer, for an unknown cause. So the zero of these shifts is unsure by about that much, and those from the blank were mostly more negative than the measured ones.", "threshold_shift_of_all_cells_V": {"mean": 0.291, "standard_error": 0.074, "cells": 128, "mean_from_the_stack_with_no_layer": 0.556}, "r2SCAN": {"vacuum_step_hafnia_less_silica_eV": -2.26, "slab_gap_eV": 2.978, "highest_filled_state_shares": {"O": 0.93, "Si": 0.0, "Hf": 0.01, "Al": 0.04, "Nb": 0.01}, "lowest_empty_state_shares": {"O": 0.32, "Si": 0.01, "Hf": 0.01, "Al": 0.01, "Nb": 0.65}, "threshold_shift_V": 0.767, "largest_force_left_eV_per_angstrom": 0.102, "dopants": {"Al": {"effective_coordination_number": 3.95, "oxygen_bond_angstrom": 1.779, "share_of_its_oxygens_on_Si": 0.35, "share_of_its_oxygens_on_Hf": 0.52}, "Nb": {"effective_coordination_number": 4.42, "oxygen_bond_angstrom": 1.924, "share_of_its_oxygens_on_Si": 0.33, "share_of_its_oxygens_on_Hf": 0.33}}, "Si_O_Si_bridges": 43, "oxygens_on_one_Si": 10, "O_O_bonds": 0}, "HSE06_on_that_structure": {"vacuum_step_hafnia_less_silica_eV": -2.367, "slab_gap_eV": 4.096}, "structure_from_the_learned_potentials": {"cell_angstrom": [10.5, 10.5, 29.0], "elements": "O Si Si O O Si Si O O Si O O Si O O O O O Si O O O O O O O O O Si O O Si O O O Si Si O O O Si O O O Si O O Si O O Si Si Si O Si O O O O Si O O Si Si Si O Si Si O O O O Hf Hf O Hf Hf O O O Hf Hf O O O O O O O O O O Hf O O O Hf Hf Hf O O O O O O Hf O Hf O O O O O O O O O Hf Hf Hf O O O Hf O O O Hf O O Hf Hf Hf O O Hf O O Hf O O Hf O Hf Al O O O O Al Al O O Al O Al O Nb Al Nb O O O O O O", "tags": "1000101111101001001100001010101011101111000010000101110001101010001001101211121122121222121222211212211122211212112222212111111212112122221111221111111111111111111111", "positions_angstrom": [[10.277, 0.19, 9.847], [2.773, 7.508, 6.171], [5.548, 6.995, 6.975], [3.584, 1.217, 7.916], [2.3, 2.243, 9.963], [3.217, 6.475, 8.682], [10.302, 5.252, 10.729], [0.635, 3.302, 14.6], [3.566, 10.476, 10.373], [2.918, 9.856, 11.758], [7.635, 2.638, 9.276], [2.497, 7.604, 7.771], [1.17, 10.086, 15.528], [8.548, 8.969, 6.013], [0.393, 4.509, 6.75], [1.417, 10.423, 11.861], [6.854, 7.806, 7.487], [10.115, 5.268, 9.113], [3.618, 1.401, 9.539], [6.532, 9.614, 12.118], [9.142, 8.653, 8.584], [6.147, 5.694, 6.214], [2.276, 0.732, 5.784], [8.913, 0.657, 7.55], [1.042, 4.289, 11.017], [10.33, 0.14, 5.406], [0.114, 2.068, 11.603], [8.212, 4.478, 7.457], [10.473, 0.477, 11.426], [4.796, 1.503, 5.634], [8.862, 4.93, 11.404], [2.027, 4.667, 6.704], [2.845, 6.544, 10.22], [9.121, 10.403, 12.11], [4.979, 2.223, 9.948], [0.05, 9.358, 9.004], [6.126, 3.272, 9.481], [4.03, 10.067, 12.935], [10.007, 7.378, 19.964], [2.608, 8.268, 11.928], [6.69, 4.342, 6.914], [7.545, 0.778, 5.29], [4.416, 7.71, 6.019], [2.776, 3.269, 6.294], [7.582, 0.292, 11.652], [5.593, 3.934, 8.057], [2.401, 5.958, 5.736], [9.656, 5.201, 7.565], [9.346, 6.672, 6.954], [7.187, 1.641, 12.458], [8.824, 0.057, 6.018], [1.552, 2.804, 11.297], [1.684, 7.439, 10.906], [1.034, 8.439, 9.836], [1.202, 10.078, 6.111], [2.55, 5.073, 8.192], [4.798, 6.534, 8.336], [0.38, 6.624, 11.399], [2.537, 2.623, 12.549], [6.364, 1.635, 6.047], [6.356, 4.435, 10.595], [6.475, 1.238, 7.629], [7.3, 4.96, 11.792], [3.366, 1.736, 6.401], [7.773, 1.135, 8.613], [0.888, 9.844, 7.702], [5.521, 9.639, 13.378], [8.456, 7.984, 7.279], [6.737, 3.186, 5.802], [4.662, 6.847, 18.089], [7.544, 0.264, 9.989], [1.851, 8.677, 5.518], [4.561, 3.162, 19.531], [4.587, 2.194, 23.284], [6.477, 7.192, 19.873], [8.008, 2.943, 19.587], [2.792, 5.993, 18.351], [2.836, 1.046, 23.708], [2.509, 10.174, 16.447], [9.504, 9.953, 20.132], [2.834, 10.112, 22.181], [6.339, 10.11, 22.179], [5.639, 8.115, 14.26], [4.586, 3.447, 21.702], [6.942, 4.256, 13.231], [6.339, 8.738, 23.649], [9.837, 8.737, 23.66], [8.098, 8.699, 21.698], [1.089, 2.045, 17.756], [2.834, 6.299, 23.71], [7.985, 1.255, 18.252], [4.587, 0.723, 21.893], [9.834, 4.857, 22.185], [8.086, 5.975, 21.89], [6.338, 1.046, 23.707], [6.197, 2.018, 19.912], [9.998, 5.882, 18.498], [4.586, 7.445, 23.281], [6.432, 5.746, 18.408], [1.078, 8.699, 21.698], [8.089, 3.449, 21.701], [0.578, 8.585, 15.355], [5.578, 2.829, 14.993], [7.741, 4.072, 17.921], [1.086, 0.726, 21.892], [2.833, 4.858, 22.188], [4.585, 5.972, 21.895], [1.058, 3.085, 19.68], [1.118, 7.105, 18.143], [6.338, 3.487, 23.655], [9.892, 4.864, 16.602], [8.088, 0.726, 21.889], [4.135, 10.057, 19.082], [8.208, 2.829, 15.214], [1.085, 3.448, 21.705], [2.832, 8.738, 23.649], [6.336, 6.297, 23.708], [8.088, 2.193, 23.283], [6.336, 4.859, 22.184], [6.078, 0.484, 18.424], [4.587, 8.698, 21.698], [4.908, 4.291, 17.709], [6.132, 9.384, 17.261], [8.251, 8.364, 19.584], [10.29, 0.147, 16.345], [9.703, 4.556, 20.017], [6.281, 4.544, 20.012], [8.088, 7.445, 23.28], [1.167, 4.581, 18.401], [9.832, 3.485, 23.659], [9.927, 0.421, 18.388], [2.754, 0.639, 18.106], [1.083, 7.446, 23.282], [3.107, 4.713, 19.962], [9.833, 6.293, 23.71], [9.837, 10.107, 22.183], [9.836, 1.042, 23.71], [1.084, 5.974, 21.894], [4.761, 8.269, 19.628], [2.807, 2.062, 19.798], [7.152, 5.566, 15.686], [1.112, 3.739, 16.38], [2.836, 3.488, 23.66], [1.085, 2.192, 23.287], [8.3, 4.2, 16.197], [9.871, 2.038, 19.753], [4.543, 1.774, 17.847], [6.084, 0.014, 14.611], [1.422, 0.545, 14.293], [9.521, 8.947, 16.107], [1.115, 8.266, 19.7], [6.494, 9.735, 19.996], [6.815, 6.439, 12.356], [7.069, 2.576, 13.949], [2.836, 7.612, 19.836], [1.851, 2.183, 14.067], [8.107, 8.458, 15.306], [4.353, 3.812, 15.868], [6.598, 9.169, 15.62], [6.238, 6.179, 14.173], [8.192, 6.698, 18.153], [4.658, 5.311, 14.571], [1.298, 9.952, 18.996], [2.692, 5.055, 16.472], [2.91, 2.659, 15.541], [9.08, 9.101, 17.843]]}, "structure_after_r2SCAN": {"cell_angstrom": [10.5, 10.5, 29.0], "elements": "O Si Si O O Si Si O O Si O O Si O O O O O Si O O O O O O O O O Si O O Si O O O Si Si O O O Si O O O Si O O Si O O Si Si Si O Si O O O O Si O O Si Si Si O Si Si O O O O Hf Hf O Hf Hf O O O Hf Hf O O O O O O O O O O Hf O O O Hf Hf Hf O O O O O O Hf O Hf O O O O O O O O O Hf Hf Hf O O O Hf O O O Hf O O Hf Hf Hf O O Hf O O Hf O O Hf O Hf Al O O O O Al Al O O Al O Al O Nb Al Nb O O O O O O", "tags": "1000101111101001001100001010101011101111000010000101110001101010001001101211121122121222121222211212211122211212112222212111111212112122221111221111111111111111111111", "positions_angstrom": [[10.263, 0.194, 9.843], [2.773, 7.508, 6.171], [5.548, 6.995, 6.975], [3.584, 1.217, 7.916], [2.294, 2.303, 9.876], [3.217, 6.475, 8.682], [10.304, 5.316, 10.721], [0.736, 3.556, 14.396], [3.551, 10.533, 10.367], [2.91, 9.9, 11.736], [7.639, 2.645, 9.27], [2.497, 7.604, 7.771], [1.203, 10.273, 15.373], [8.548, 8.969, 6.013], [0.393, 4.509, 6.75], [1.388, 10.391, 11.836], [6.854, 7.806, 7.487], [10.115, 5.268, 9.113], [3.621, 1.442, 9.52], [6.514, 9.759, 12.172], [9.142, 8.653, 8.584], [6.147, 5.694, 6.214], [2.276, 0.732, 5.784], [8.913, 0.657, 7.55], [1.028, 4.339, 11.01], [10.33, 0.14, 5.406], [0.165, 2.097, 11.566], [8.212, 4.478, 7.457], [10.475, 0.512, 11.41], [4.796, 1.503, 5.634], [8.842, 5.062, 11.378], [2.027, 4.667, 6.704], [2.841, 6.541, 10.221], [9.12, 10.491, 12.127], [4.983, 2.242, 9.954], [0.05, 9.358, 9.004], [6.131, 3.283, 9.473], [3.985, 10.155, 12.936], [10.098, 7.715, 19.744], [2.664, 8.3, 11.898], [6.69, 4.342, 6.914], [7.545, 0.778, 5.29], [4.416, 7.71, 6.019], [2.776, 3.269, 6.294], [7.588, 0.389, 11.663], [5.593, 3.934, 8.057], [2.401, 5.958, 5.736], [9.656, 5.201, 7.565], [9.346, 6.672, 6.954], [7.237, 1.768, 12.44], [8.824, 0.057, 6.018], [1.577, 2.862, 11.216], [1.705, 7.464, 10.907], [1.044, 8.442, 9.828], [1.202, 10.078, 6.111], [2.55, 5.073, 8.192], [4.798, 6.534, 8.336], [0.398, 6.666, 11.424], [2.62, 2.706, 12.424], [6.364, 1.635, 6.047], [6.348, 4.472, 10.563], [6.475, 1.238, 7.629], [7.272, 5.104, 11.713], [3.366, 1.736, 6.401], [7.773, 1.135, 8.613], [0.888, 9.844, 7.702], [5.471, 9.759, 13.401], [8.456, 7.984, 7.279], [6.737, 3.186, 5.802], [4.733, 7.134, 17.853], [7.539, 0.292, 10.007], [1.851, 8.677, 5.518], [4.604, 3.509, 19.36], [4.664, 2.529, 23.069], [6.518, 7.526, 19.665], [8.052, 3.259, 19.411], [2.872, 6.313, 18.136], [2.912, 1.381, 23.494], [2.541, 10.336, 16.302], [9.566, 10.276, 19.929], [2.91, 10.447, 21.966], [6.416, 10.445, 21.964], [5.593, 8.221, 14.239], [4.663, 3.782, 21.488], [6.976, 4.434, 13.184], [6.415, 9.072, 23.434], [9.913, 9.072, 23.446], [8.174, 9.034, 21.483], [1.083, 2.351, 17.567], [2.911, 6.634, 23.495], [8.016, 1.578, 18.047], [4.663, 1.058, 21.679], [9.911, 5.192, 21.97], [8.163, 6.31, 21.675], [6.414, 1.38, 23.492], [6.214, 2.325, 19.683], [10.079, 6.212, 18.291], [4.663, 7.78, 23.066], [6.504, 6.062, 18.212], [1.155, 9.034, 21.483], [8.165, 3.784, 21.486], [0.545, 8.805, 15.185], [5.659, 2.922, 14.909], [7.842, 4.379, 17.758], [1.162, 1.061, 21.677], [2.91, 5.193, 21.973], [4.662, 6.307, 21.68], [1.078, 3.415, 19.473], [1.199, 7.428, 17.917], [6.414, 3.822, 23.441], [9.96, 5.171, 16.401], [8.165, 1.061, 21.674], [4.178, 10.503, 18.923], [8.308, 3.068, 15.121], [1.162, 3.783, 21.49], [2.909, 9.073, 23.434], [6.413, 6.632, 23.493], [8.165, 2.528, 23.068], [6.413, 5.194, 21.97], [6.133, 0.836, 18.218], [4.664, 9.032, 21.483], [5.033, 4.58, 17.592], [6.07, 9.508, 17.292], [8.306, 8.675, 19.396], [10.347, 0.4, 16.174], [9.787, 4.881, 19.817], [6.382, 4.86, 19.831], [8.164, 7.78, 23.066], [1.232, 4.908, 18.204], [9.909, 3.82, 23.444], [9.963, 0.74, 18.201], [2.78, 0.969, 17.862], [1.16, 7.781, 23.067], [3.188, 5.078, 19.766], [9.91, 6.628, 23.495], [9.913, 10.442, 21.968], [9.913, 1.377, 23.495], [1.16, 6.308, 21.679], [4.864, 8.654, 19.307], [2.856, 2.425, 19.535], [7.168, 5.805, 15.582], [1.155, 4.026, 16.176], [2.913, 3.823, 23.445], [1.162, 2.527, 23.072], [8.367, 4.488, 16.038], [9.905, 2.355, 19.573], [4.588, 2.143, 17.52], [5.961, 0.119, 14.672], [1.453, 0.737, 14.152], [9.508, 9.238, 15.935], [1.204, 8.6, 19.481], [6.562, 10.095, 19.797], [6.706, 6.57, 12.218], [7.16, 2.769, 13.876], [2.936, 7.983, 19.573], [1.908, 2.36, 13.943], [8.07, 8.71, 15.225], [4.424, 3.814, 15.855], [6.523, 9.262, 15.627], [6.181, 6.283, 14.058], [8.27, 7.009, 17.973], [4.691, 5.338, 14.498], [1.351, 10.298, 18.802], [2.826, 5.19, 16.334], [2.921, 2.755, 15.459], [9.06, 9.448, 17.662]]}, "run_times": ["melt and quench of 2 cells with the learned potential PET-MAD, 64 runs (166 atoms): 2,433 to 7,485 s each on 4 vCPUs (AMD EPYC, Intel Xeon).", "r²SCAN relaxation, 128 runs (166 atoms): 93 to 1,123 s each on 16 vCPUs (AMD EPYC, Intel Xeon).", "HSE06 single point, 4 runs (166 atoms): 483 to 681 s each on 16 vCPUs (AMD EPYC)."]}